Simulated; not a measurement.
{"formula": "Mg3Cu4Ga4", "space_group": "Immm", "property": "optical response and colour of a metal", "method": {"name": "r²SCAN", "program": "dft", "known_error": "In our tests on 21 metals, its reflectance near 633 nm missed the measured one by 4 percentage points in the median, but by 19 to 28 in copper, TiN and AuAl₂, and in an earlier test by 38 in VN."}, "notes": ["The spectrum is that of independent particles, without local fields or spin–orbit coupling. The free electrons' damping isn't calculated, but taken as 0.1 eV. The transitions between bands are smeared by 0.1 eV, and their lifetimes, which would smooth peaks and dips, are left out.", "A reflectance is a flat surface's at normal incidence, and the colour is that of its mirror reflection in daylight. They and ε are means over polarisations. The film is free-standing and has that mean ε, and the sunlight is AM1.5G. The sphere is far smaller than the wavelength, and a value for a range is a mean over photon energy.", "r²SCAN puts the filled d bands of Cu too high, so any transitions from them begin too low, in a true metal by some tenths of an eV.", "The lowest plasmon is taken as the first energy at which ε₁ rises through zero with an ε₂ under 2, or under 5 if that zero is sharp. The strongest peak of energy loss can lie far higher. Over 8 eV ε₁ often grazes zero, so the plasmon can be many eV wide, and another zero could have counted. Its energy hasn't been tested against measurement."], "values": {"unscreened_plasma_energy_of_free_electrons_eV": 6.16, "least_unscreened_plasma_energy_over_polarisations_eV": 5.15, "polarisation_of_plasmon_and_onset": "along a", "lowest_plasmon_eV": 13.59, "interband_onset_eV": null, "reflectance_percent": {"450 nm": 68, "550 nm": 72, "633 nm": 75, "650 nm": 76}, "permittivity_at_633_nm": {"ε1": -21, "ε2": 23}, "interband_ε2": {"0.5 eV": 65, "0.75 eV": 44, "1 eV": 49, "1.25 eV": 52, "1.5 eV": 47, "2 eV": 21, "3 eV": 12, "5 eV": 3.9}, "plasmonic_quality_−ε1/ε2_at_633_nm": 0.92, "colour_CIELAB": {"L*": 88, "a*": 1, "b*": 3, "C*": 3}, "sunlight_absorbed_by_an_opaque_piece_percent": 25, "daylight_through_a_10_nm_film_percent": 19, "width_of_hyperbolic_range_eV": 0.0, "absorption_of_a_small_sphere_in_water_um2_per_um3": {"400 to 700 nm": 12, "700 to 1350 nm": 2.6}, "mean_interband_ε2_from_800_to_2500_nm": 50}, "structure": {"cell": {"a": 3.94, "b": 7.064, "c": 12.665}, "sites": [["Mg", "2a", 0, 0, 0], ["Mg", "4j", 0.5, 0, 0.3819], ["Cu", "4h", 0, 0.1753, 0.5], ["Cu", "4i", 0, 0, 0.2257], ["Ga", "8l", 0, 0.3096, 0.3274]], "relaxed_in": "r²SCAN", "starting_structure": "a calculated one from the Alexandria database"}, "ground_state": {"method": "r²SCAN", "program": "dft", "energy_above_hull_meV_per_atom": 97, "magnetic_order": "none"}, "notes_on_the_results": {"notes": ["The free electrons' plasma energy is 6.16 eV (6.9 along a, 6.3 along b and 5.2 along c). The plasmon is given for light polarised along a, where the crystal conducts best. With the transitions between bands, the lowest plasmon lies at 13.59 eV, where that polarisation's ε₁ rises through zero and ε₂, with the free electrons' part, is 0.55.", "For light polarised along a, the ε₂ of the transitions between bands is already over 1 at 0.3 eV, the lowest energy that is looked at, so no onset is given. A clear window, in which it stays under 1 just above the plasmon, is looked for only where the plasmon lies under 5 eV.", "At 633 nm, depending on the polarisation, it reflects 70% along a, 79% along b and 75% along c, a contrast of 9 points.", "The absorption of a small sphere of it in water has no strong, clear peak between 0.5 and 5 eV, but rises to 119 μm² per μm³ by 5 eV. The sphere's plasmon needs ε₁ near −3.5 and a small ε₂."]}, "run_times": {"this_property": ["r²SCAN single point with independent-particle optics (11 atoms, 432 k-points, 135 bands, k·p interpolation between the k-points): 2.5 min on 4 vCPUs (AMD EPYC)."]}}